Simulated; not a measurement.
{"formula": "Ag2FeSiS4", "space_group": "Pc", "property": "relaxed structure and formation energy", "method": {"name": "r²SCAN", "program": "dft", "known_error": "On compounds other than oxides and halides in our tests, it missed measured formation enthalpies by 0.06 eV per atom and volumes by 1.6% on average. Its competing phases and elements may have used one too. Put on one zero, their energies agreed within 0.13 meV per atom in nine of ten, but about one magnetic run in fifty ended in another state."}, "notes": ["A learned potential took the relaxation's first steps, and DFT finished it. No distortion of lower symmetry was looked for, except any that an order of spins or orbitals brings, so the crystal may be unstable against one.", "The hull is built from a list of measured and predicted phases of these elements, in the same method. Most of those were relaxed by a learned potential and then loosely by DFT, which in a few left the potential's cell as it was.", "In our tests the cohesive energies of 22 transition metals missed by 0.4 eV per atom on average, and a compound carries its elements' errors in proportion.", "A label such as Ag1 counts that element's sites, in the structure's order.", "Our list of phases has no other structure of this formula, so none was compared.", "Its gap is called direct or indirect in the zone of the magnetic cell, which is twice as large as the crystal's primitive cell and folds its bands.", "r²SCAN can choose the wrong magnetic order, or give one to a crystal that really has none."], "caution": "Some of these results are doubtful; see the notes after them.", "structure": {"cell": {"a": 6.437, "b": 6.606, "c": 10.09, "beta": 129.03}, "sites": [["Ag", "2a", 0, 0.1491, 0], ["Ag", "2a", 0.2367, 0.3215, 0.7456], ["Fe", "2a", 0.7462, 0.3177, 0.2402], ["Si", "2a", 0.5014, 0.1857, 0.4941], ["S", "2a", 0.153, 0.1982, 0.4773], ["S", "2a", 0.4119, 0.3169, 0.2699], ["S", "2a", 0.6131, 0.1238, 0.0068], ["S", "2a", 0.8217, 0.3407, 0.7207]], "relaxed_in": "r²SCAN", "before_relaxation": {"source": "a calculated one from the Materials Project", "space_group": "Pc", "cell": {"a": 6.446, "b": 6.639, "c": 10.136, "beta": 129.03}, "sites": [["Ag", "2a", 0, 0.1489, 0], ["Ag", "2a", 0.234, 0.32, 0.7467], ["Fe", "2a", 0.7423, 0.3163, 0.2396], ["Si", "2a", 0.4973, 0.186, 0.4934], ["S", "2a", 0.1455, 0.1998, 0.4761], ["S", "2a", 0.4106, 0.3183, 0.27], ["S", "2a", 0.6116, 0.1247, 0.0082], ["S", "2a", 0.8166, 0.344, 0.7205]]}}, "values": {"formation_energy_eV_per_atom": -0.502, "energy_above_hull_meV_per_atom": 6, "cohesive_energy_eV_per_atom": 3.86, "band_gap_eV": 0.8, "gap_is_direct": false, "least_direct_gap_eV": 0.85, "density_g_per_cm3": 4.26, "volume_Å3_per_atom": 20.83, "magnetic_order": "antiferromagnetic", "kind_of_order_is_decided_in_this_method": true, "net_moment_μB_per_formula_unit": 0.0, "dimensions_of_bonding": 3, "is_polar": true, "nearest_neighbours_Å": {"Si–S": 2.13, "Fe–S": 2.31, "Ag–S": 2.52}, "neighbours": {"Ag1 and Ag2": "4 S at 2.52 to 2.61 Å [AgS₄ tetrahedron, angles 101 to 114°]", "Fe": "4 S at 2.31 to 2.35 Å [FeS₄ tetrahedron, angles 105 to 114°]", "Si": "4 S (1 at 2.13 and 3 at 2.14 Å) [SiS₄ tetrahedron]", "S1, S2, S3 and S4": "1 Si at 2.13 to 2.14 Å, 1 Fe at 2.31 to 2.35 Å and 2 Ag at 2.52 to 2.61 Å"}, "shortest_distances_of_other_pairs_Å": {"Ag–Ag": 3.66, "Ag–Fe": 3.7, "Ag–Si": 3.8, "Fe–Si": 3.81}, "lowest_mixture_of_other_formulas": [{"formula": "AgFe2S3", "space_group": "P2_1/c", "share_of_atoms": 0.375, "formation_energy_eV_per_atom": -0.503, "structure_is_from": "the Materials Project"}, {"formula": "Ag10Si3S11", "space_group": "P-1", "share_of_atoms": 0.3, "formation_energy_eV_per_atom": -0.4, "structure_is_from": "the Materials Project"}, {"formula": "SiS2", "space_group": "Ibam", "share_of_atoms": 0.263, "formation_energy_eV_per_atom": -0.759, "structure_is_from": "the Materials Project"}, {"formula": "Ag", "share_of_atoms": 0.062}], "energy_above_that_mixture_meV_per_atom": 6}, "measured": ["Measured on Ag2FeSiS4 (monoclinic): density 4.242 g/cm³ (single crystal, calculated from X-ray cell)."], "notes_on_the_results": {"notes": ["Through its 4 S, each Ag shares corners with 4 Ag (Ag–S–Ag 92 to 104°), 4 Fe and 4 Si. Through its 4 S, Fe shares corners with 8 Ag and 4 Si. Through its 4 S, Si shares corners with 8 Ag and 4 Fe.", "The formation energy is relative to fcc Ag, ferromagnetic bcc Fe, diamond Si and orthorhombic S₈.", "The relaxed crystal is itself among the listed phases, one from the Materials Project, and the Materials Project or the COD lists a sample in its space group.", "Without a U, the gap in r²SCAN of a compound with moments on an open d shell can be several times too narrow."]}, "run_times": {"relaxation_and_ground_state": ["r²SCAN single point, 4 runs (16 atoms): from 25 s (60 k-points, light settings) to 93 s (108 k-points, spin-polarised) on 4 vCPUs, summing to 4.3 min.", "r²SCAN single point, 16 runs (spin-polarised): from 11 s (16 atoms, 64 k-points, light settings) to 1.8 min (16 atoms, 128 k-points) on 16 vCPUs, summing to 8.1 min.", "r²SCAN relaxation (16 atoms, 60 k-points, spin-polarised, 5 steps): 50 s on 4 vCPUs (AMD EPYC 9R45).", "r²SCAN single point with band energies, 2 runs (32 atoms, 54 k-points, spin-polarised): 2.5 min (bands at 44 k-points) and 2.6 min (bands at 93 k-points) on 16 vCPUs.", "Together these used 3.9 vCPU-hours."]}}